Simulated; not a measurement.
{"formula": "Sc3Ni2In4", "space_group": "P-6", "property": "electric field gradients and quadrupole couplings", "method": {"name": "r²SCAN", "program": "our DFT code", "known_error": "In our tests on 74 crystals, 83 quadrupole couplings of various elements lay typically 10% from the measured ones, and within 25% four times in five, though small ones can be far off."}, "notes": ["The gradients are for atoms at rest. Vzz is the tensor's principal value of largest size. A coupling is the size of eQVzz/h, for the isotope's tabulated quadrupole moment Q (Stone, IAEA, INDC(NDS)-0833, 2021). A site's number counts its element's sites in the structure's order.", "Spin–orbit coupling is left out, which can move the gradients at and beside In. In our tests it moved some heavy elements' by next to nothing, and Bi's in Bi₂Se₃ by over half."], "caution": "Some of these results are doubtful; see the notes after them.", "structure": {"cell": {"a": 7.549, "c": 3.499}, "sites": [["Sc", "3j", 0.0405, 0.4195, 0], ["Ni", "1a", 0, 0, 0], ["Ni", "1d", "1/3", "2/3", 0.5], ["In", "1f", "2/3", "1/3", 0.5], ["In", "3k", 0.0024, 0.7444, 0.5]], "relaxed_in": "r²SCAN", "starting_structure": "a calculated one, made by putting other elements into a structure from the Materials Project or the Crystallography Open Database and relaxing it with the learned potential PET-OMat"}, "values": {"sites": {"Sc": {"Vzz_1e21_V_per_m2": 0.97, "asymmetry": 0.41, "isotope": "45Sc", "quadrupole_coupling_size_MHz": 5.18, "highest_NQR_line_MHz": 1.09}, "Ni1": {"Vzz_1e21_V_per_m2": 3.18, "asymmetry": 0.0, "isotope": "61Ni", "quadrupole_coupling_size_MHz": 12.5, "highest_NQR_line_MHz": 6.23}, "Ni2": {"Vzz_1e21_V_per_m2": 2.63, "asymmetry": 0.0, "isotope": "61Ni", "quadrupole_coupling_size_MHz": 10.3, "highest_NQR_line_MHz": 5.15}, "In1": {"Vzz_1e21_V_per_m2": 8.72, "asymmetry": 0.0, "Vzz_axis": "along c", "isotope": "115In", "quadrupole_coupling_size_MHz": 163, "highest_NQR_line_MHz": 27.1}, "In2": {"Vzz_1e21_V_per_m2": -4.49, "asymmetry": 0.26, "Vzz_axis": "at right angles to c", "isotope": "115In", "quadrupole_coupling_size_MHz": 83.8, "highest_NQR_line_MHz": 13.9}}}, "ground_state": {"method": "r²SCAN", "program": "our DFT code", "energy_above_hull_meV_per_atom": 0, "magnetic_order": "none"}, "notes_on_the_results": {"notes": ["By Löwdin's projections, In1's p orbital along the axis of Vzz holds 0.81 electrons, and the two across it 0.87 each on average; In2's p orbital along the axis of Vzz holds 0.91 electrons, and the two across it 0.81 each on average. These counts move charge from anions to cations, so they compare only between sites with like neighbours, and to about 0.03 electron. In our tests an imbalance of under 0.2 electron followed the gradient poorly.", "The gradient at Ni1 and Ni2 is less sure than the known error says. In our repeats of gradients over 0.3 × 10²¹ V/m² that passed our other checks, our DFT code's and VASP's sizes differed by over a quarter at 17 of 48 sites of Ni and 12 of 44 of Ir, against 4% of all others.", "At Sc, Ni1 and Ni2, a coarser mesh of k-points may change the gradient by up to a quarter, or by 0.04 × 10²¹ V/m² where it is small."]}, "run_times": {"this_property": ["Our DFT code, r²SCAN single point with electric field gradients, 2 runs (9 atoms): 20 s (1,350 k-points) and 27 s (2,783 k-points) on 16 vCPUs (AMD EPYC).", "Our DFT code, r²SCAN single point (9 atoms, 686 k-points): 43 s on 4 vCPUs (AMD EPYC).", "Together these used 15 vCPU-minutes."]}}